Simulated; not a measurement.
{"formula": "Ru6Ga5Sb", "space_group": "Immm", "property": "relaxed structure and formation energy", "method": {"name": "r²SCAN", "program": "dft", "known_error": "On alloys and other crystals with few anions or none in our tests, it missed measured formation enthalpies by 0.05 eV per atom and volumes by 1.5% on average. Its competing phases and elements may have used any of our builds. Put on one zero, their energies agreed within 0.13 meV per atom in nine of ten, but about one magnetic run in fifty ended in another state."}, "notes": ["A learned potential took the relaxation's first steps, and DFT finished it. No distortion of lower symmetry was looked for, except any that an order of spins or orbitals brings, so the crystal may be unstable against one.", "The values with spin–orbit coupling rest on a further run, with no atom moved. All the others leave it out.", "The hull is built from a list of measured and predicted phases of these elements, in the same method. Most of those were relaxed by a learned potential and then loosely by DFT, which in a few left the potential's cell as it was.", "In our tests the cohesive energies of 22 transition metals missed by 0.4 eV per atom on average, and a compound carries its elements' errors in proportion.", "The states at the Fermi level are averaged over about 0.1 eV.", "A label such as Ru1 counts that element's sites, in the structure's order.", "The formation energy is relative to hcp Ru, α-Ga and rhombohedral Sb.", "Our list of phases has no other structure of this formula, so none was compared."], "values": {"formation_energy_eV_per_atom": -0.285, "energy_above_hull_meV_per_atom": 25, "cohesive_energy_eV_per_atom": 4.83, "band_gap_eV": 0.0, "states_at_fermi_level_per_eV_per_atom": 0.66, "unenhanced_sommerfeld_coefficient_mJ_per_K2_per_mol_of_atoms": 1.55, "density_g_per_cm3": 10.66, "volume_Å3_per_atom": 13.98, "magnetic_order": "none", "formation_energy_with_spin_orbit_eV_per_atom": -0.282, "band_gap_with_spin_orbit_eV": 0.0, "states_at_fermi_level_with_spin_orbit_per_eV_per_atom": 0.64, "dimensions_of_bonding": 3, "is_polar": false, "nearest_neighbours_Å": {"Ru–Ga": 2.57, "Ru–Sb": 2.64}, "neighbours": {"Ru1": "6 Ga (4 at 2.62 and 2 at 2.69 Å), 2 Sb at 2.64 Å and 6 Ru (1 at 2.99, 4 at 3.04 and 1 at 3.08 Å)", "Ru2": "7 Ga (1 at 2.57, 3 at 2.62 and 3 at 2.63 Å), 1 Sb at 2.64 Å and 6 Ru (3 at 3.02, 2 at 3.04 and 1 at 3.05 Å)", "Ga1": "8 Ru (4 at 2.62 and 4 at 2.63 Å), 2 Sb at 3.03 Å and 4 Ga at 3.04 Å", "Ga2": "8 Ru at 2.62 Å and 6 Ga (2 at 2.99, 2 at 3.03 and 2 at 3.04 Å)", "Ga3": "8 Ru (2 at 2.57, 4 at 2.63 and 2 at 2.69 Å), 4 Ga (2 at 2.99 and 2 at 3.03 Å) and 2 Sb at 3.07 Å", "Sb": "8 Ru at 2.64 Å and 6 Ga (2 at 3.03 and 4 at 3.07 Å)"}, "lowest_mixture_of_other_formulas": [{"formula": "RuGa2", "space_group": "Fddd", "share_of_atoms": 0.625, "formation_energy_eV_per_atom": -0.439, "structure_is_from": "the Materials Project"}, {"formula": "Ru", "share_of_atoms": 0.25}, {"formula": "RuSb2", "space_group": "Pnnm", "share_of_atoms": 0.125, "formation_energy_eV_per_atom": -0.286, "structure_is_from": "the Materials Project"}], "energy_above_that_mixture_meV_per_atom": 25}, "structure": {"cell": {"a": 4.291, "b": 6.069, "c": 12.883}, "sites": [["Ru", "4g", 0, 0.2464, 0], ["Ru", "8l", 0, 0.2511, 0.3327], ["Ga", "2b", 0, 0.5, 0.5], ["Ga", "4i", 0, 0, 0.167], ["Ga", "4j", 0.5, 0, 0.3291], ["Sb", "2c", 0.5, 0.5, 0]], "relaxed_in": "r²SCAN", "before_relaxation": {"source": "a calculated one from the Alexandria database", "space_group": "Immm", "cell": {"a": 4.335, "b": 6.144, "c": 13.006}, "sites": [["Ru", "4g", 0, 0.246, 0], ["Ru", "8l", 0, 0.2509, 0.3326], ["Ga", "2b", 0, 0.5, 0.5], ["Ga", "4i", 0, 0, 0.1669], ["Ga", "4j", 0.5, 0, 0.3293], ["Sb", "2c", 0.5, 0.5, 0]]}}, "notes_on_the_results": {"notes": ["No lower state came from starting with parallel spins."]}, "run_times": {"relaxation_and_ground_state": ["The learned potential PET-MAD, first guess at the structure, which DFT may not use (12 atoms): 10 s on 4 vCPUs (AMD EPYC).", "r²SCAN single point, 5 runs (12 atoms): from 12 s (192 k-points, light settings) to 26 s (540 k-points) on 4 vCPUs (AMD EPYC), summing to 98 s.", "r²SCAN relaxation (12 atoms, 240 k-points, 4 steps): 9 s on 16 vCPUs (AMD EPYC).", "r²SCAN single point with band energies (12 atoms, 243 k-points, bands at 220 k-points): 9 s on 16 vCPUs (AMD EPYC).", "r²SCAN single point with density of states (12 atoms, 135 k-points, 1,080-point k-mesh for the density of states): 12 s on 16 vCPUs (AMD EPYC).", "r²SCAN+SOC single point with density of states (12 atoms, 135 k-points, 1,080-point k-mesh for the density of states): 38 s on 16 vCPUs (AMD EPYC).", "Together these used 25 vCPU-minutes."]}}